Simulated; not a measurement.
{"material": "amorphous Al₃₉Hf₃₂Zr₂₉ oxide", "family": "amorphous high-κ oxides", "design": {"base": "Hf", "second": "Zr", "second_percent": 29, "third": "Al", "third_percent": 39, "fourth": null, "fourth_percent": 0, "nitrogen": 0}, "nominal_atomic_percent": {"Al": 13.9, "Hf": 11.41, "O": 64.35, "Zr": 10.34}, "method": "One cell of this glass, which learned potentials quenched from the melt and DFT then relaxed. One cell's values scatter about the glass's. Springs kept the hot anions from pairing. So fast a quench leaves more disorder than a real glass has, and the composition may really crystallise or unmix. VASP then calculated the cells in r²SCAN+rVV10 at one k-point, without spin. A cell counts as relaxed if no force is over 0.15 eV/Å. A learned potential proposes how the ions follow a strain or a field, and directions in which it slides are pinned. That can leave one cell's modulus a fifth too high. The moduli are Voigt's averages, an upper bound. Neighbours are counted within 1.32 times the cation's usual distance to its three nearest anions, and their means are over the cations. The mean bond length averages each kind of bond's median. The formation energy is from the elements' crystals and molecules, whose runs had their own cutoff and k-meshes, with no correction. The electrons' responses are plain r²SCAN's. The spectrum is of independent electrons on a finer mesh, with the empty bands raised by HSE06's shift. Tauc's line is fitted where α is 30,000 to 200,000 per cm, and no gap is given where it ends well below the cells' lowest transitions. The index is at 633 nm, from ε∞ in a finite field, with that spectrum's dispersion.", "check_against_measurements": {"summary": "Against measurements on dense films and bulk glasses of oxides and oxynitrides, this method's mean error, and its root-mean-square error in a change, were: density 1% low and 5% (45 cases); Young's modulus 18% low and 21% (29 cases); index 1% high and 3% (34 cases); dielectric constant κ 3% low and 37% (76 cases); Tauc gap 13% low and 23% (31 cases, and 1 with no value). Over amorphous materials of all sorts, they were 1% high and 2% for 50 bond lengths, and 1% high and 13% for 53 coordination numbers. No formation energy or thermal conductivity was compared.", "properties": {"density": {"bar": "met", "least_change_taken_as_resolved": "12%"}, "Young's modulus": {"bar": "missed, with an error in a change of 21% (23% among films), against a bar of 11% and 64% for predicting no change", "least_change_taken_as_resolved": "26%"}, "refractive index": {"bar": "missed, with an error in a change of 4.1% among films, against a bar of 3.5% and 19% for predicting no change", "least_change_taken_as_resolved": "7%"}, "dielectric constant κ": {"bar": "missed, with an error in a change of 37% (45% among films), against a bar of 15% and 90% for predicting no change", "least_change_taken_as_resolved": "57%"}, "Tauc gap": {"bar": "missed, with an error in a change of 23%, against a bar of 9% and 39% for predicting no change", "least_change_taken_as_resolved": "26%"}, "mean bond length": {"bar": "missed, with an error in a change of 2.7% among films, against a bar of 2% and 22% for predicting no change", "least_change_taken_as_resolved": "4%"}, "mean coordination number": {"bar": "missed, with an error in a change of 13% (15% among films), against a bar of 10% and 69% for predicting no change", "least_change_taken_as_resolved": "17%"}}}, "atoms_in_the_cell": {"Al": 14, "Hf": 12, "O": 65, "Zr": 10}, "density_g_per_cm3": 6.257, "youngs_modulus_gpa": 127.304, "mean_coordination": 5.75, "mean_bond_length_angstrom": 2.017, "formation_energy_ev_per_atom": -3.52, "static_dielectric_constant": 16.853, "refractive_index": 1.991, "tauc_gap_ev": 5.494, "bulk_modulus_gpa": 110.489, "shear_modulus_gpa": 48.665, "electronic_dielectric_constant": 3.858, "hse06_gap_between_levels_at_gamma_ev": 5.307, "failures": [], "structure_from_the_learned_potential": {"cubic_cell_side_angstrom": 10.612, "positions_angstrom": {"Al": [[7.042, 4.271, 9.564], [1.825, 3.813, 4.194], [2.618, 9.46, 5.264], [0.814, 0.623, 1.105], [5.615, 5.973, 2.002], [1.383, 0.617, 7.564], [10.61, 5.434, 6.007], [5.545, 3.931, 7.213], [0.169, 0.928, 4.871], [0.488, 5.718, 1.31], [8.589, 6.232, 7.839], [3.032, 6.784, 3.171], [4.525, 4.287, 4.604], [6.323, 3.278, 1.474]], "Hf": [[3.607, 1.779, 9.355], [7.302, 2.064, 4.537], [2.767, 8.688, 8.626], [8.174, 6.507, 0.772], [8.028, 7.279, 4.291], [6.616, 8.696, 6.833], [10.251, 8.435, 6.291], [8.376, 10.485, 2.51], [4.756, 6.408, 9.754], [2.942, 6.264, 6.441], [0.801, 8.624, 2.912], [5.535, 9.102, 3.449]], "O": [[8.454, 1.159, 8.585], [0.966, 6.968, 6.068], [10.057, 2.986, 9.171], [10.582, 0.174, 10.162], [8.816, 3.327, 5.071], [0.294, 4.687, 4.463], [7.287, 2.805, 10.52], [2.455, 8.17, 4.059], [9.011, 6.436, 5.921], [4.021, 10.128, 4.307], [3.195, 8.358, 6.584], [7.527, 8.717, 2.8], [4.713, 5.186, 6.227], [1.251, 4.88, 10.592], [3.165, 3.776, 9.53], [3.036, 5.487, 4.361], [3.183, 3.159, 5.132], [8.336, 8.98, 5.891], [5.288, 0.627, 9.702], [6.509, 4.915, 0.723], [6.662, 0.286, 3.741], [10.125, 7.102, 0.674], [9.238, 1.01, 3.964], [5.479, 10.534, 6.562], [8.253, 5.577, 9.546], [3.973, 5.749, 0.864], [6.121, 7.297, 0.525], [7.636, 2.798, 2.615], [2.795, 0.045, 8.724], [1.981, 10.34, 2.185], [4.728, 2.32, 7.623], [4.695, 2.57, 0.934], [10.576, 1.314, 6.583], [5.164, 4.448, 2.917], [2.372, 1.655, 0.584], [1.576, 6.845, 2.181], [1.721, 4.09, 2.408], [7.004, 9.669, 8.555], [10.204, 1.912, 1.528], [9.904, 7.872, 3.953], [1.521, 8.316, 10.08], [5.068, 9.876, 1.57], [1.81, 2.184, 8.276], [5.753, 3.092, 5.388], [7.341, 6.198, 2.757], [4.641, 8.458, 9.405], [4.367, 1.814, 3.447], [7.676, 1.362, 6.332], [6.159, 7.887, 4.976], [0.736, 9.808, 4.845], [2.503, 0.479, 6.111], [0.89, 2.25, 4.002], [10.178, 9.815, 1.851], [5.507, 4.834, 8.827], [6.938, 6.947, 7.644], [8.225, 8.421, 10.565], [7.679, 0.288, 0.722], [1.657, 4.777, 6.895], [9.806, 4.746, 7.466], [9.604, 4.905, 1.85], [0.753, 9.503, 7.674], [4.68, 7.282, 2.835], [3.178, 6.535, 8.457], [7.207, 3.472, 7.855], [9.666, 7.654, 8.165]], "Zr": [[3.776, 0.775, 1.964], [9.027, 1.731, 10.397], [1.162, 4.029, 8.739], [3.03, 3.945, 0.933], [9.805, 3.32, 3.145], [10.213, 8.739, 9.862], [6.34, 9.364, 10.468], [9.08, 2.65, 7.21], [6.475, 1.003, 8.029], [4.198, 1.366, 5.457]]}}, "structure_relaxed_by_dft": {"cubic_cell_side_angstrom": 10.587, "positions_angstrom": {"Al": [[7.021, 4.272, 9.54], [1.826, 3.823, 4.193], [2.607, 9.439, 5.235], [0.817, 0.614, 1.092], [5.603, 5.957, 1.988], [1.386, 0.623, 7.556], [0.01, 5.436, 5.998], [5.545, 3.935, 7.187], [0.185, 0.924, 4.86], [0.486, 5.69, 1.325], [8.574, 6.223, 7.838], [3.04, 6.768, 3.143], [4.528, 4.268, 4.584], [6.293, 3.255, 1.469]], "Hf": [[3.609, 1.776, 9.339], [7.281, 2.061, 4.518], [2.738, 8.663, 8.591], [8.155, 6.479, 0.788], [8.003, 7.258, 4.293], [6.564, 8.667, 6.835], [10.214, 8.432, 6.278], [8.365, 10.465, 2.503], [4.718, 6.387, 9.736], [2.941, 6.259, 6.401], [0.793, 8.584, 2.882], [5.535, 9.082, 3.449]], "O": [[8.455, 1.152, 8.56], [0.965, 6.972, 6.066], [10.032, 2.994, 9.153], [10.571, 0.193, 10.116], [8.798, 3.319, 5.048], [0.29, 4.691, 4.453], [7.23, 2.778, 10.458], [2.442, 8.133, 4.047], [8.991, 6.422, 5.922], [3.997, 10.117, 4.266], [3.214, 8.346, 6.551], [7.518, 8.693, 2.805], [4.719, 5.193, 6.195], [1.24, 4.873, 10.565], [3.159, 3.777, 9.518], [3.031, 5.456, 4.322], [3.182, 3.153, 5.121], [8.288, 8.952, 5.886], [5.272, 0.615, 9.691], [6.501, 4.889, 0.721], [6.655, 0.271, 3.736], [10.1, 7.104, 0.737], [9.225, 1.002, 3.967], [5.46, 10.507, 6.55], [8.249, 5.562, 9.533], [3.955, 5.725, 0.887], [6.089, 7.263, 0.527], [7.625, 2.753, 2.581], [2.799, 0.045, 8.707], [1.967, 10.307, 2.184], [4.732, 2.325, 7.615], [4.668, 2.551, 0.931], [10.559, 1.315, 6.568], [5.174, 4.424, 2.906], [2.358, 1.648, 0.597], [1.587, 6.816, 2.165], [1.647, 4.086, 2.393], [6.999, 9.654, 8.533], [10.179, 1.886, 1.532], [9.877, 7.87, 3.957], [1.513, 8.297, 10.07], [5.063, 9.848, 1.571], [1.812, 2.191, 8.261], [5.753, 3.1, 5.393], [7.315, 6.178, 2.761], [4.625, 8.43, 9.362], [4.408, 1.829, 3.45], [7.649, 1.365, 6.32], [6.13, 7.86, 4.975], [0.743, 9.786, 4.819], [2.494, 0.478, 6.096], [0.903, 2.25, 3.999], [10.151, 9.778, 1.802], [5.48, 4.82, 8.807], [6.913, 6.923, 7.654], [8.196, 8.389, 10.545], [7.665, 0.281, 0.712], [1.658, 4.764, 6.842], [9.805, 4.748, 7.461], [9.558, 4.882, 1.827], [0.772, 9.485, 7.64], [4.684, 7.27, 2.829], [3.146, 6.514, 8.422], [7.211, 3.499, 7.828], [9.647, 7.648, 8.16]], "Zr": [[3.771, 0.763, 1.987], [9.001, 1.743, 10.377], [1.154, 4.039, 8.704], [2.993, 3.923, 0.931], [9.801, 3.313, 3.133], [10.173, 8.73, 9.875], [6.313, 9.34, 10.446], [9.065, 2.65, 7.184], [6.473, 1.005, 8.024], [4.194, 1.359, 5.455]]}}, "run_times": ["melt and quench on the learned potential PET-MAD-S 1.6 (with VASP's single points, to correct its pressure), 6 runs (98 to 101 atoms): 4,342 to 7,848 s each on 4 vCPUs (AMD EPYC, Intel Xeon).", "r²SCAN+rVV10 relaxation in VASP, 6 runs (98 to 101 atoms): 207 to 671 s each on 16 vCPUs (AMD EPYC, Intel Xeon).", "r²SCAN response to a field in VASP, 4 runs (98 to 101 atoms): 1,337 to 1,699 s each on 16 vCPUs (AMD EPYC, Intel Xeon).", "r²SCAN+rVV10 force constants in VASP, 4 runs (98 to 101 atoms): 608 to 865 s each on 16 vCPUs (AMD EPYC, Intel Xeon).", "r²SCAN+rVV10 elastic constants in VASP, 6 runs (98 to 101 atoms): 956 to 2,404 s each on 16 vCPUs (AMD EPYC).", "HSE06 levels in VASP, 4 runs (98 to 101 atoms): 151 to 313 s each on 16 vCPUs (AMD EPYC, Intel Xeon).", "r²SCAN optical spectrum in VASP, 4 runs (98 to 101 atoms): 554 to 1,059 s each on 16 vCPUs (AMD EPYC, Intel Xeon)."]}